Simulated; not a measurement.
{"formula": "Ba2ZnSi2O7", "space_group": "C2/c", "property": "point defect", "of": {"defect": "Li on Zn's site"}, "method": {"name": "r²SCAN supercell at one k-point, searched from several starting structures in PBEsol, corrected for its size, and set against HSE06's band edges", "program": "VASP 6.6.1, with our DFT code for the band edges and the permittivity, and pydefect 0.10.1 for the correction", "known_error": "Twenty-four acceptors' levels were 0.26 eV from measured ones on average, and mostly too deep, and localised holes were up to 0.8 eV too deep; formation energies were 0.5 eV off for Schottky and Frenkel pairs, nearly all in halides, and a like calculation of neutral oxygen vacancies was 0.8 eV off."}, "notes": ["Charges from +1 to −1 were calculated, in a supercell of 72 atoms whose images lie 9.6 Å apart. There, at one mean-value k-point, away from Γ, VASP relaxed nine defect structures with PBEsol, and then, with r²SCAN, the best at each charge that the defect held. A relaxation stops, often at its first step in the second functional, once it is predicted to gain under 4 meV more in the first or 8 meV in the second, and that gain is counted. One that runs out of steps may have up to 50 meV left. The size correction (after Kumagai and Oba) uses a static permittivity of 7.6 to 9.8 by axis.", "The remaining notes are on the crystal's structure and ground state.", "The gap in r²SCAN is typically 20 to 30% too narrow, by our tests."], "caution": "Some of these results are doubtful; see the notes after them.", "values": {"host_band_gap_eV": 5.92, "stable_charges": [0, -1], "further_charges_may_be_stable": true, "transition_levels": [{"charges": "0/-1", "above_valence_band_eV": 1.53, "below_conduction_band_eV": 4.39, "kind": "hole localised at the defect"}], "formation_energy_with_fermi_level_at_valence_band_top_eV": {"0": 1.37, "-1": 2.9}, "formation_energy_with_fermi_level_in_mid_gap_eV": -0.06, "growth_for_these_energies": {"favours_the_defect": "most", "chemical_potentials_from_elements_at_0_K_eV": {"Li": -2.86, "Zn": -2.46}, "in_equilibrium_with": ["O₂ gas at 1000 K and 1 bar", "solid BaSiO₃ from the Materials Project", "solid Ba₂SiO₄ from the Materials Project", "solid Li₂SiO₃ from the Materials Project"]}, "unpaired_electrons": {"0": 1, "-1": 0}, "capture_of_a_carrier": {"charge_before": 0, "captures": "electron", "zero_phonon_line_eV": 4.39, "relaxation_energy_eV": 1.36, "mean_phonon_energy_meV": 68, "huang_rhys_factor": 19.8, "classical_barrier_to_nonradiative_capture_eV": 1.7, "emission_peak_if_radiative_eV": 3.03, "emission_width_at_300_K_eV": 0.77}}, "structure": {"cell": {"a": 8.44, "b": 10.74, "c": 8.448, "beta": 111.07}, "sites": [["Ba", "8f", 0.2263, 0.0424, 0.4738], ["Zn", "4e", 0, 0.7416, 0.25], ["Si", "8f", 0.1141, 0.2816, 0.1371], ["O", "4e", 0, 0.3333, 0.25], ["O", "8f", 0.0286, 0.3525, 0.9555], ["O", "8f", 0.1093, 0.1323, 0.1322], ["O", "8f", 0.199, 0.1573, 0.7649]], "relaxed_in": "r²SCAN", "starting_structure": "a measured one from the Crystallography Open Database"}, "ground_state": {"method": "r²SCAN", "program": "our DFT code", "energy_above_hull_meV_per_atom": 0, "magnetic_order": "none"}, "notes_on_the_results": {"notes": ["Aligned by the mean electrostatic potential, HSE06's valence-band top lies 0.87 eV below r²SCAN's, and its conduction-band bottom 0.30 eV above r²SCAN's, whose gap is 4.74 eV with the supercell's settings. Unless it is said below, a deep level stays put while those edges move, so its depth changes by that edge's shift.", "At the level (0/−1) the hole is localised on a single O (one with 2 Ba, 1 Li and 1 Si neighbours). Its energy is taken from the orbital that it empties, in the distorted cell with that orbital filled, since r²SCAN would spread it out, and moves with the valence-band top from r²SCAN to HSE06. It isn't known whether the defect can turn positive, since no starting structure put a second hole into the first one's distortion.", "At a charge of −1, it has 4 O at 1.96 to 2.00 Å, where Zn had 4 O at 1.96 Å. At a charge of 0 the defect has the localised hole. 68% of its orbital is on one O, with 23% in all on two more O nearby. The first O's bond to Si, of 1.61 Å, lengthens by 0.06 Å, its bond to Li, of 1.96 Å, lengthens by 0.02 Å, and its 2 bonds to Ba, of 2.77 Å, lengthen by between 0.23 and 0.31 Å. The O moves 0.21 Å relative to those neighbours.", "At a charge of 0 the defect can capture an electron from the conduction-band bottom, which frees 4.39 eV. The atoms then move, by 3.6 amu^½ Å in mass-weighted distance, and give 1.36 eV to phonons, so the emission peaks at 3.03 eV. Of that relaxation, 0.40 eV is the correction for the cell's size, mostly for the ions' polarisation beyond it. The motion and its forces are only those within the cell. By the forces that set off that motion, the phonons' mean energy is 68 meV, and so the Huang–Rhys factor is 20. That makes the band 0.72 eV wide at half its height in the cold, and 0.77 eV at 300 K. The two states' parabolas cross 1.7 eV up, which is the classical barrier to capture without light. Any error in HSE06's gap passes into these energies. Stiff modes rule the phonons' mean energy, so the Huang–Rhys factor is a lower bound. In our tests in GaN, this method's emission peaks were 0.15 to 0.9 eV too low.", "These further numbers aren't settled. A state at a charge of +1 isn't counted, since this method can't put a further, loosely held hole on the same footing as the trapped first one. If it is counted, then by r²SCAN's own states, at +1, 0 and −1, without the trapped one, (+1/−1) lies 0.51 eV above the valence-band top. A carrier in a wide orbital is counted from its band edge there, and moves with it from r²SCAN to HSE06. The energy of so spread a hole depends on the cell. At its one k-point, the perfect crystal's highest filled level lies 0.04 eV below the valence-band top.", "By this method a hole also traps itself in the perfect crystal, by 0.57 eV, so no more than the rest of its depth binds it to the defect.", "O₂ is taken as no richer than at 1000 K and 1 bar, and all else is at 0 K. With the Fermi level less than 3.02 eV below the conduction-band bottom its energy is below zero, so it would form until it had pushed the Fermi level back.", "Only the nearest neighbours are listed, so longer bonds may be left out. HSE06 often makes so wide a gap too narrow, by a few tenths of an eV or, in the widest, by over 2 eV, so levels may lie further from one edge or both than is given, and one just inside the true gap may be missed. The edges' error also passes into the formation energies of charged states, and of those with a shallow or localised carrier."]}, "run_times": {"this_property": ["Our DFT code, r²SCAN single point (24 atoms, 30 k-points): 13 s on 4 vCPUs (AMD EPYC).", "Our DFT code, HSE06 single point with band energies (24 atoms, 18 k-points, bands at 1 k-point): 77 s on 16 vCPUs (AMD EPYC).", "Our DFT code, r²SCAN single point with band energies (24 atoms, 63 k-points, bands at 4 k-points): 9 s on 16 vCPUs (AMD EPYC).", "Our DFT code, r²SCAN DFPT Γ-point phonons, permittivity and Born charges with their ground state (24 atoms, 30 k-points, further k-points of its own for the field's response): 55 s on 16 vCPUs (Intel Xeon).", "pydefect, finite-size charge corrections, 19 runs: 2 to 4 s each on 4 vCPUs (AMD EPYC), summing to 56 s.", "Its runs, timed or not, include those on the perfect crystal, and any on an element, but not those behind its hull of competing phases."]}}